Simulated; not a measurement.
{"formula": "Ti2GaC", "space_group": "P6_3/mmc", "property": "dilute substitutional solute", "of": {"solute": "O", "on_the_site_of": "C"}, "method": {"name": "r²SCAN supercell, relaxed in a fixed cell and corrected for its strain", "program": "dft", "known_error": "In pure non-magnetic metals, plain r²SCAN missed 22 measured heats of solution by 0.13 eV on average and up to 0.5, 32 changes of volume by 0.6 Å³ and up to 3.8, with transition metals' the worst, and 18 bindings with a vacancy by 0.07 eV and up to 0.2, and all three heats at saturation were 0.3 to 0.7 eV too high; no compound was checked."}, "notes": ["One atom of O took the place of one of C in a supercell of 96 atoms that repeats every 10.6 Å, and the atoms were relaxed in the fixed cell."], "values": {"replaces": "C", "heat_of_solution_from_its_element_eV": -5.57, "chemical_potential_of_the_replaced_atom_for_that_heat_from_its_element_eV": -1.93, "heat_of_solution_at_saturation_eV": -0.25, "change_of_volume_Å3_per_solute_atom": -3.8}, "structure": {"cell": {"a": 3.068, "c": 13.357}, "sites": [["Ti", "4f", "1/3", "2/3", 0.5855], ["Ga", "2c", "1/3", "2/3", 0.25], ["C", "2a", 0, 0, 0]], "relaxed_in": "r²SCAN", "starting_structure": "a calculated one from the Materials Project"}, "ground_state": {"method": "r²SCAN", "program": "dft", "energy_above_hull_meV_per_atom": 0, "magnetic_order": "none"}, "notes_on_the_results": {"notes": ["Its heat of solution on C is −5.57 eV, counted from O₂ molecules, so dissolving it gives off heat. That is for the growth of the host that favours the solute most, with a chemical potential, counted from the element at 0 K, of −1.93 eV for C, in equilibrium with solid Ti₅Ga₃ from the Materials Project and solid Ti₃GaC from OQMD. At saturation the heat on C is −0.25 eV, with chemical potentials, counted from the elements at 0 K, of −4.88 eV for O and −1.49 eV for C, in equilibrium with solid TiO from the Materials Project and solid Ti₃Ga₂O from Alexandria. That heat depends on how stable solid Ti₃Ga₂O really is, for which only a predicted structure was used. With little or no cost even then, it may dissolve far beyond the dilute limit, or form a compound that isn't listed. The other elements' sites weren't calculated, and may be cheaper.", "Relaxing moves the nearest atoms: 6 Ti by 0.01 Å outwards. The O stays on the site, and as nearest neighbours has 6 Ti at 2.12 Å. By the cell's stress and the host's bulk modulus, each atom of O would shrink the crystal by 3.8 Å³, or 28% of a mean atom's volume. This state has no moments, and no run started with one on the solute.", "No site between the atoms was calculated. The cell was relaxed again after the O had been pushed 0.3 Å off its place, so that no symmetry could hold it. That gained no more than 0.02 eV. A lower form may still have been missed. Zero-point motion and the entropy of vibrations are left out."]}, "run_times": {"this_property": ["Choice of a supercell: 2 s on 16 vCPUs (Intel Xeon).", "r²SCAN single point, 3 runs (8 atoms, 2,160 k-points): 14 to 18 s each on 4 vCPUs (AMD EPYC), summing to 49 s.", "r²SCAN single point, 2 runs (96 atoms): 71 s (18 k-points, spin-polarised) and 2.2 min (180 k-points) on 16 vCPUs (AMD EPYC).", "r²SCAN relaxation in a fixed cell, 3 runs (96 atoms, 18 k-points): from 43 s (4 steps) to 2.7 min (5 steps) on 16 vCPUs (AMD EPYC), summing to 4.1 min.", "Together these used 2.1 vCPU-hours.", "Its runs, timed or not, include those on the perfect crystal, but not any shared ones behind its elements' energies and its competing phases."]}}